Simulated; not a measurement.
{"formula": "LaYAgZn", "space_group": "P4mm", "property": "Bader charges", "method": {"name": "r²SCAN, with Bader's analysis of the density", "program": "our DFT code", "known_error": "In our tests on over 100 crystals, our DFT code's and VASP's mean charges of an element differed by 0.01 e in the median, and by about 0.3 e at most, in perchlorates, where our DFT code's match a calculation with all the electrons."}, "notes": ["A Bader charge is not an oxidation state: in a salt it's usually smaller, and in an alloy it also counts how the atoms share the space.", "Our own script averages the atoms' charges, and gives any maximum of the density on a bond between two like atoms of a non-metal or metalloid to those atoms.", "Electrons between the atoms, as in an electride, count as an atom's unless the density has a maximum there."], "caution": "The crystal's structure or ground state is in some doubt; see the notes after the results.", "values": {"mean_charges_e": {"La": 1.17, "Y": 1.53, "Ag": -1.39, "Zn": -1.32}, "mean_basin_volumes_Å3": {"La": 25.5, "Y": 17.4, "Ag": 30.1, "Zn": 27.3}}, "structure": {"cell": {"a": 3.659, "c": 7.487}, "sites": [["La", "1a", 0, 0, 0], ["Y", "1a", 0, 0, 0.4861], ["Ag", "1b", 0.5, 0.5, 0.7119], ["Zn", "1b", 0.5, 0.5, 0.2655]], "relaxed_in": "r²SCAN", "starting_structure": "a calculated one from the Alexandria database"}, "ground_state": {"method": "r²SCAN", "program": "our DFT code", "energy_above_hull_meV_per_atom": 7, "magnetic_order": "ferromagnetic", "kind_of_order_is_decided_in_this_method": false}, "notes_on_the_results": {"notes": ["The remaining notes are on the crystal's structure and ground state.", "The magnetic order is undecided, since a rougher run with opposed spins, which are slight within the atomic spheres, ended near or below parallel spins and wasn't followed up. DFT often gives a metal weak moments that the real one lacks, so this one's may not be real."]}, "run_times": {"this_property": ["Our DFT code, r²SCAN single point with Bader charges (4 atoms, 2,028 k-points, spin-polarised): 2.0 min on 4 vCPUs (AMD EPYC)."]}}